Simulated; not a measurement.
{"formula": "Na2Eu(CO3)F3", "space_group": "Pbca", "property": "a calculation that gave no result", "of": {"calculation": "magnetocrystalline anisotropy", "settings": {"functional": "r2SCAN", "self-consistent": true}}, "method": {"name": "magnetocrystalline anisotropy, for the crystal as relaxed in r²SCAN", "program": "dft"}, "notes": ["The remaining notes are on the crystal's structure and ground state.", "r²SCAN puts Eu's filled 4f levels too high, which narrows the gap of a compound of divalent Eu or closes it, and its volume can be 5% too small. It also binds trivalent Eu too weakly, by about 0.6 eV for each Eu atom beyond its usual error, in our test against measurement.", "Beside the open 4f shell of trivalent Ce, Eu or Yb, the gap in r²SCAN usually opens at the 4f levels, and was 4 to 8 times too narrow in our tests on five oxides.", "r²SCAN can choose the wrong magnetic order, or give one to a crystal that really has none."], "caution": "The crystal's structure or ground state is in some doubt; see the notes after the results.", "structure": {"cell": {"a": 6.59, "b": 10.745, "c": 14.116}, "sites": [["Na", "8c", 0.0562, 0.0091, 0.1047], ["Na", "8c", 0.2475, 0.7187, 0.7556], ["Eu", "8c", -0.0036, 0.1851, 0.4837], ["C", "8c", -0.0013, 0.0175, 0.3218], ["O", "8c", 0.0104, 0.5612, 0.7557], ["O", "8c", 0.0431, 0.1332, 0.3115], ["O", "8c", 0.0646, 0.0145, 0.5939], ["F", "8c", 0.1553, 0.6214, 0.4812], ["F", "8c", 0.1891, 0.2164, 0.1036], ["F", "8c", 0.2028, 0.1609, 0.9172]], "relaxed_in": "r²SCAN", "starting_structure": "a measured one from the Crystallography Open Database"}, "ground_state": {"method": "r²SCAN", "program": "dft", "energy_above_hull_meV_per_atom": 0, "magnetic_order": "ferromagnetic", "kind_of_order_is_decided_in_this_method": false}, "notes_on_the_results": {"notes": ["The anisotropy is not settled, since the spins' response to spin–orbit coupling comes out unstable. An unstable response may be the method's fault, or the calculated collinear order may be no minimum.", "The remaining notes are on the crystal's structure and ground state.", "Its Eu has a moment of about 6 μB, which marks it as trivalent, or nearly so. The real trivalent ion has no moment in its ground state, since its orbital moment, which is left out here, cancels its spin. r²SCAN also puts its one empty majority-spin 4f level at or just above the Fermi level, which closes any real gap or makes it far too narrow.", "The magnetic order is undecided, since the lowest states are too close to rank with confidence."]}, "run_times": {"this_calculation": ["r²SCAN single point with force-theorem magnetic anisotropy, stopped by an error, 2 runs (80 atoms, 16 k-points, spin-polarised): 14 to 25 min each on 16 vCPUs (Intel Xeon).", "r²SCAN single point with force-theorem magnetic anisotropy, stopped by an error (80 atoms, 16 k-points, spin-polarised): 14 min on 32 vCPUs (Intel Xeon).", "Together these used 18 vCPU-hours."]}}